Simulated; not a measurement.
{"what": "The least recoil energy that knocks AlO off a surface, as in sputtering and in the ion step of plasma atomic layer etching", "surface": "bare Al(111), then modified (added O: 1 in the cell, or 1.2 per nm²)", "kick": "It's given to the group AlO, led by its Al, with ligands that it shared with its neighbours, along the outward normal. All its atoms get the same velocity, whereas a real collision usually hits one. Of a recoil of the Al alone, only 63% would be the motion of the group as a whole, so its threshold could be quite different.", "series": "Other records change the material, its ending, the modifier, its coverage, the kicked atoms or the angle.", "method": "Born–Oppenheimer molecular dynamics in plane-wave PAW DFT, with r²SCAN in VASP, a cutoff of 400 eV and no dipole correction. It has a shifted 2×2 mesh, Gaussian smearing of 0.2 eV, whose free energy it follows, and the PAW files Al and O.", "search": "The kicked atoms are given one common velocity, and the rest start still, at 0 K. Velocity Verlet moves them on VASP's forces, with no thermostat and a time step that keeps each move under about 0.1 Å. As bonds stretch, the electrons are solved again from spin-polarised starts, and a lower state is taken. A trial near the threshold then goes back to about where that state became the lower. The energy that it still gains is added to the outward motion of the kicked atoms and their ligands. A trial ends once the leading atom has turned back, or has come clear, with whatever it carries, by 2.5 Å more than the covalent radii's sum and at least 4 Å, or by 0.8 Å less once it's over the whole slab and pulled by under 0.2 eV/Å. One that does neither in 1.6 ps or 700 steps, or that nears the slab's next image, counts as not leaving. One that is clear counts as leaving if it has energy to spare. That is its kinetic energy along the normal, less the binding that remains and the numerical drift of the total energy, of which a hot molecule, or one with atoms that weren't kicked, is charged only its rise's share. The binding comes from the slab and the fragment calculated apart, each neutral and as it stands. Kicks are tried until one that takes it off and one that doesn't lie within 6%. That assumes that a stronger kick never does less, which can fail where the atom runs into others or can take them with it. Where that seemed likely, a weaker kick was tried too.", "limits": "This is one site and one direction, and counts only the first flight. What leaves is taken to be neutral, and the electrons stay in their lowest state that was found. Their total spin is free to change, which a real flight may be too quick for, and would then cost more. There are no vibrations, which would spread the threshold, and no spin–orbit coupling, which would lower it for a heavy open-shell atom. It isn't the ion energy at which sputtering begins, since an ion passes on only part of its energy, and that has to be turned outwards.", "check_against_measurements": "Three thresholds in r²SCAN were checked against electron-beam damage. A threshold's largest part is the energy to free an atom, which was checked by 24 elements' cohesive energies, without zero-point or spin–orbit terms. In r²SCAN those are a mean of 0.36 eV (6%) off, and the differences between elements 0.51 eV (25%), of which 94% have the right sign. The three thresholds meet the marks that were set beforehand, but those differences miss theirs, of 20%, so a comparison between elemental solids is rough. Al's own cohesive energy is 3.61 eV, 6.5% over the measured one (Kittel, 2005). Its bonds to other elements weren't checked.", "slab": "Al₆₀O, over 83 Å². The slab was cut from the bulk crystal, with 5 atomic layers. The lowest 2 are held at the bulk's places. The modified layer is the lowest, in r²SCAN+rVV10 in our DFT code, of those that learned potentials proposed after 6,406 trial structures. A plasma leaves a layer that is less ordered, and often thicker. Its lattice is r²SCAN+rVV10's, from our DFT code. Its free atoms were relaxed in r²SCAN in VASP, to a largest force of 0.02 eV/Å.", "threshold_in_r²SCAN": {"eV": 10.7, "between_eV": [10.6, 11.1], "found": "where the spare energy vanishes, by interpolation", "the_Al_leaves_just_above_it_as": "AlO", "ratio_to_the_frozen_removal_energy": 1.59}, "the_kicked_atoms": {"about": "In r²SCAN, before the kick. Bonds are judged by distance, up to 1.25 times the covalent radii's sum, but none is counted between a compound's cations, and only one for an H on a non-metal. Bader's charges scatter by about 0.1 e between like atoms.", "kicked_mass_Da": 43.0, "depth_of_the_Al_under_the_highest_atom_Å": 0.76, "bonds_to_the_rest_Å": {"Al–Al": [2.77, 2.78, 2.85, 2.88, 2.88, 2.88, 2.89, 2.92, 2.93], "O–Al": [1.84, 1.84]}, "bonds_within_the_group_Å": {"Al–O": [1.84]}, "Bader_charges_e": {"the_kicked_Al": 0.69, "the_whole_group": -1.08, "mean_of_the_atoms_that_hold_it": {"Al": 0.13}}}, "frozen_removal_energy": {"about": "The energy to take the kicked atoms far away with every atom frozen, theirs and the slab's, as single points on the r²SCAN structure. The slab and the free atoms are each neutral, and each the lowest that a few starting spins led to. The other methods start from r²SCAN's electronic states, and only rVV10 has long-range dispersion. Nothing relaxes, so it's more than a desorption energy.", "eV": {"r²SCAN": 6.69, "r²SCAN+rVV10": 6.9, "PBEsol": 6.67, "RPBE": 5.53}, "the_methods": "agree that it costs energy", "spread_eV": 1.37, "spread_%_of_r²SCAN's": 20.5, "moments_in_r²SCAN_μB": {"free AlO": 1, "the slab that is left": 0.01}}, "trials_in_r²SCAN": [{"kick_eV": 9.666, "outcome": "the Al turned back", "after_fs": 207, "steps_calculated": 99, "highest_rise_of_the_group's_centre_Å": 3.92, "gained_by_changes_of_spin_state_eV": 0.04, "drift_of_the_total_energy_%_of_the_kick": -0.1}, {"kick_eV": 10.2, "outcome": "the Al turned back", "after_fs": 206, "steps_calculated": 101, "highest_rise_of_the_group's_centre_Å": 4.38, "drift_of_the_total_energy_%_of_the_kick": -0.2}, {"kick_eV": 10.6, "outcome": "AlO comes clear, but would fall back", "after_fs": 231, "steps_calculated": 133, "highest_rise_of_the_group's_centre_Å": 5.78, "kinetic_energy_along_the_normal_eV": 0.02, "binding_that_remains_eV": 0.26, "spare_eV": -0.22, "gained_by_changes_of_spin_state_eV": 0.01, "drift_of_the_total_energy_%_of_the_kick": -0.4}, {"kick_eV": 11.1, "outcome": "AlO leaves", "after_fs": 114, "steps_calculated": 75, "highest_rise_of_the_group's_centre_Å": 5.03, "kinetic_energy_along_the_normal_eV": 1.69, "binding_that_remains_eV": 0.33, "spare_eV": 1.37, "gained_by_changes_of_spin_state_eV": 0.01, "drift_of_the_total_energy_%_of_the_kick": -0.2}, {"kick_eV": 12.08, "outcome": "AlO leaves", "after_fs": 103, "steps_calculated": 73, "highest_rise_of_the_group's_centre_Å": 5.3, "kinetic_energy_along_the_normal_eV": 3.46, "binding_that_remains_eV": 0.31, "spare_eV": 3.14, "gained_by_changes_of_spin_state_eV": 0.02, "drift_of_the_total_energy_%_of_the_kick": 0.0}], "the_slowest_flight_that_left": {"about": "In r²SCAN, after the kick of 11.1 eV. The rise, the kinetic energy and the pull are along the normal, for the centre of mass of the kicked atoms with any ligands that hung on them, less any that have broken away. Their moment is that within the PAW spheres, which hold only part of it.", "columns": ["fs", "rise_Å", "kinetic_energy_eV", "the_cell's_potential_energy_eV", "pull_back_eV_per_Å", "moment_μB"], "rows": [[7.67, 0.53, 10.21, 0.85, 2.8, 0.0], [15.41, 1.04, 8.68, 2.13, 3.05, 0.0], [23.23, 1.51, 7.34, 3.07, 2.62, 0.0], [32.59, 2.02, 6.16, 3.95, 2.01, 0.0], [42.27, 2.51, 5.2, 4.55, 1.95, 0.0], [53.71, 3.03, 4.17, 5.27, 2.0, 0.0], [65.92, 3.53, 3.23, 5.65, 1.82, 0.0], [79.43, 4.01, 2.45, 5.95, 1.38, 0.0], [97.04, 4.55, 1.89, 6.69, 0.63, 0.25], [114.08, 5.03, 1.69, 7.05, 0.17, 0.35]], "hardest_pull_eV_per_Å": 3.15, "at_a_rise_of_Å": 0.96, "as_AlO_comes_clear": {"angle_from_the_normal_deg": 18, "kinetic_energy_of_its_sideways_motion_eV": 0.19, "kinetic_energy_of_its_rotation_and_vibration_eV": 1.76, "kinetic_energy_of_the_slab_eV": 0.4, "largest_move_of_an_atom_of_the_slab_Å": 1.02}}, "tests_of_the_method": {"The frozen removal energy in r²SCAN on a shifted 4×4 mesh": {"eV": 6.79, "difference_eV": 0.1, "difference_%": 1.5}, "The whole search in PBEsol, on the slab relaxed in it at the same lattice": {"eV": 10.3, "difference_eV": -0.37, "difference_%": -3.5, "between_eV": [10.09, 10.51]}, "The whole search in RPBE, on the slab relaxed in it at the same lattice": {"eV": 8.98, "difference_eV": -1.69, "difference_%": -15.9, "between_eV": [8.738, 9.219]}}, "structure": {"about": "In Å, with atoms counted from 0.", "cell": [[9.77, 0.0, 0.0], [-4.885, 8.461, 0.0], [0.0, 0.0, 24.1]], "symbols": ["Al", "Al", "Al", "Al", "Al", "Al", "Al", "Al", "Al", "Al", "Al", "Al", "Al", "Al", "Al", "Al", "Al", "Al", "Al", "Al", "Al", "Al", "Al", "Al", "Al", "Al", "Al", "Al", "Al", "Al", "Al", "Al", "Al", "Al", "Al", "Al", "Al", "Al", "Al", "Al", "Al", "Al", "Al", "Al", "Al", "Al", "Al", "Al", "Al", "Al", "Al", "Al", "Al", "Al", "Al", "Al", "Al", "Al", "Al", "Al", "O"], "positions": [[-1.628, 2.82, 2.0], [-1.628, 5.64, 2.0], [-4.071, 7.051, 2.0], [0.814, 1.41, 2.0], [0.814, 4.23, 2.0], [3.256, 0.0, 2.0], [3.256, 2.82, 2.0], [3.256, 5.64, 2.0], [0.814, 7.051, 2.0], [5.699, 1.41, 2.0], [5.699, 4.23, 2.0], [8.141, 0.0, 2.0], [-0.814, 1.41, 4.303], [-0.814, 4.23, 4.303], [-3.256, 5.64, 4.303], [1.628, 0.0, 4.303], [1.628, 2.82, 4.303], [-0.814, 7.051, 4.303], [4.071, 1.41, 4.303], [4.071, 4.23, 4.303], [1.628, 5.64, 4.303], [6.513, 0.0, 4.303], [6.513, 2.82, 4.303], [4.071, 7.051, 4.303], [-0.004, -0.006, 6.681], [0.003, 2.804, 6.684], [-2.449, 4.216, 6.655], [-2.456, 7.041, 6.662], [2.426, 1.406, 6.684], [0.003, 5.623, 6.663], [4.875, -0.013, 6.655], [4.867, 2.815, 6.663], [2.437, 4.221, 6.652], [2.438, 7.043, 6.671], [7.325, 1.394, 6.662], [4.88, 5.634, 6.671], [-4.073, 7.036, 9.032], [0.81, 1.403, 9.037], [-1.643, 2.81, 9.02], [-1.646, 5.633, 9.02], [3.255, -0.017, 9.02], [0.8, 4.218, 9.042], [0.805, 7.036, 9.019], [5.7, 1.391, 9.02], [3.252, 2.802, 9.042], [3.254, 5.638, 9.055], [8.129, -0.009, 9.032], [5.691, 4.215, 9.018], [-3.262, 5.655, 11.392], [1.647, 0.011, 11.391], [-0.814, 1.432, 11.391], [-0.867, 4.236, 11.338], [-0.81, 7.038, 11.384], [1.604, 2.779, 11.435], [1.624, 5.698, 11.431], [6.529, 0.004, 11.392], [4.102, 1.367, 11.338], [4.122, 4.255, 11.43], [4.101, 7.103, 11.357], [6.499, 2.817, 11.384], [2.444, 4.234, 12.186]], "held_atoms": [0, 1, 2, 3, 4, 5, 6, 7, 8, 9, 10, 11, 12, 13, 14, 15, 16, 17, 18, 19, 20, 21, 22, 23], "kicked_atoms": [54, 60], "direction_of_the_kick": [0, 0, 1], "moves_of_over_0.2_Å_by_the_end_of_the_trial_at_11.1_eV": {"Al 41": [0.04, 0.01, 0.2], "Al 44": [-0.01, 0.03, 0.21], "Al 45": [-0.02, -0.04, 0.23], "Al 53": [-0.13, 0.25, 0.99], "Al 54": [0.79, -1.41, 5.74], "Al 56": [-0.12, 0.21, 0.2], "Al 57": [-0.16, 0.19, 0.99], "O 60": [-0.62, 1.13, 3.84]}}, "run_times": ["r²SCAN relaxation in VASP (61 atoms): 611 s on 32 vCPUs (AMD EPYC).", "single point in VASP (r²SCAN), 7 runs (59 to 61 atoms): 133 to 824 s each on 32 vCPUs (AMD EPYC, Intel Xeon).", "single points of a free atom or molecule in VASP, in several spin states (r²SCAN), 4 runs (2 atoms): 50 to 63 s each on 16 vCPUs (AMD EPYC, Intel Xeon).", "a leg of a r²SCAN trajectory in VASP, 7 runs (61 atoms): 402 to 4,541 s each on 32 vCPUs (AMD EPYC, Intel Xeon).", "PBEsol relaxation in VASP (61 atoms): 243 s on 32 vCPUs (AMD EPYC).", "a leg of a PBEsol trajectory in VASP, 3 runs (61 atoms): 1,555 to 4,488 s each on 32 vCPUs (AMD EPYC, Intel Xeon).", "single point in VASP (PBEsol), 2 runs (59 atoms): 147 to 221 s each on 32 vCPUs (AMD EPYC).", "single points of a free atom or molecule in VASP, in several spin states (PBEsol), 2 runs (2 atoms): 23 to 25 s each on 16 vCPUs (AMD EPYC, Intel Xeon).", "RPBE relaxation in VASP (61 atoms): 340 s on 32 vCPUs (AMD EPYC).", "a leg of a RPBE trajectory in VASP, 4 runs (61 atoms): 1,972 to 3,556 s each on 32 vCPUs (AMD EPYC).", "single point in VASP (RPBE), 3 runs (58 to 59 atoms): 195 to 367 s each on 32 vCPUs (Intel Xeon).", "single points of a free atom or molecule in VASP, in several spin states (RPBE), 3 runs (2 to 3 atoms): 22 to 40 s each on 16 vCPUs (AMD EPYC, Intel Xeon).", "single points in VASP (r²SCAN, r²SCAN+rVV10, PBEsol, RPBE), 2 runs (59 to 61 atoms): 127 to 164 s each on 32 vCPUs (AMD EPYC).", "single points of a free atom or molecule in VASP, in several spin states (r²SCAN, r²SCAN+rVV10, PBEsol, RPBE) (2 atoms): 74 s on 16 vCPUs (AMD EPYC).", "r²SCAN single point in VASP, with Bader's charges by critic2 (61 atoms): 168 s on 32 vCPUs (AMD EPYC)."]}